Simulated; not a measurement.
{"formula": "La12ScIn3", "space_group": "P4/mmm", "property": "a calculation that gave no result", "of": {"calculation": "small strains"}, "method": {"name": "small strains, for the crystal as relaxed in r²SCAN", "program": "The DFT code for the ground state"}, "notes": ["The remaining notes are on the crystal's structure and ground state.", "r²SCAN can give a metal moments that are too large, or that the real one lacks, and can choose the wrong order."], "structure": {"cell": {"a": 5.099, "c": 20.455}, "sites": [["La", "1a", 0, 0, 0], ["La", "1b", 0, 0, 0.5], ["La", "2g", 0, 0, 0.2513], ["La", "4i", 0, 0.5, 0.1274], ["La", "4i", 0, 0.5, 0.376], ["Sc", "1c", 0.5, 0.5, 0], ["In", "1d", 0.5, 0.5, 0.5], ["In", "2h", 0.5, 0.5, 0.2535]], "relaxed_in": "r²SCAN", "starting_structure": "a calculated one from the Alexandria database"}, "ground_state": {"method": "r²SCAN", "program": "dft", "energy_above_hull_meV_per_atom": 22, "magnetic_order": "ferrimagnetic"}, "notes_on_the_results": {"notes": ["A strained cell's calculation didn't finish."]}, "run_times": {"this_calculation": ["r²SCAN relaxation in a fixed cell for the elastic constants (32 atoms, 6×6×6 k-mesh, spin-polarised, 5 steps): 17 min on 16 vCPUs (AMD EPYC).", "r²SCAN relaxation in a fixed cell for the elastic constants, unfinished (32 atoms, 6×6×6 k-mesh, spin-polarised): 7.7 h on 16 vCPUs (Intel Xeon).", "Together these used 127 vCPU-hours."]}}